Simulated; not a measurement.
{"formula": "HfP2", "space_group": "Pnma", "property": "optical response and colour of a metal", "method": {"name": "r²SCAN", "program": "dft", "known_error": "In our tests on 21 metals, its reflectance near 633 nm missed the measured one by 4 percentage points in the median, but by 19 to 28 in copper, TiN and AuAl₂, and in an earlier test by 38 in VN."}, "notes": ["The spectrum is that of independent particles, without local fields or spin–orbit coupling. The free electrons' damping isn't calculated, but taken as 0.1 eV. The transitions between bands are smeared by 0.1 eV, and their lifetimes, which would smooth peaks and dips, are left out.", "A reflectance is a flat surface's at normal incidence, and the colour is that of its mirror reflection in daylight. They and ε are means over polarisations. The film is free-standing and has that mean ε, and the sunlight is AM1.5G. The sphere is far smaller than the wavelength, and a value for a range is a mean over photon energy. The dip is the lowest clear local minimum from 390 to 750 nm, and its place is only rough.", "The lowest plasmon is taken as the first energy at which ε₁ rises through zero with an ε₂ under 2, or under 5 if that zero is sharp. The strongest peak of energy loss can lie far higher. Over 8 eV ε₁ often grazes zero, so the plasmon can be many eV wide, and another zero could have counted. Its energy hasn't been tested against measurement.", "The remaining notes are on the crystal's structure and ground state.", "A real form can lie above another if it is made at high pressure or temperature. DFT can also misrank two forms, as r²SCAN puts rutile above anatase, and hcp Co above bcc."], "caution": "The crystal's structure or ground state is in some doubt; see the notes after the results.", "structure": {"cell": {"a": 6.475, "b": 3.506, "c": 8.672}, "sites": [["Hf", "4c", 0.2205, 0.25, 0.1633], ["P", "4c", 0.0933, 0.25, 0.8557], ["P", "4c", 0.1088, 0.25, 0.4607]], "relaxed_in": "r²SCAN", "starting_structure": "a calculated one from the Materials Project"}, "values": {"unscreened_plasma_energy_of_free_electrons_eV": 2.1, "least_unscreened_plasma_energy_over_polarisations_eV": 1.49, "polarisation_of_plasmon_and_onset": "along a", "lowest_plasmon_eV": 20.38, "interband_onset_eV": null, "reflectance_percent": {"450 nm": 50, "550 nm": 47, "633 nm": 47, "650 nm": 48}, "permittivity_at_633_nm": {"ε1": 13, "ε2": 16}, "dip_in_reflectance": {"wavelength_nm": 610, "reflectance_percent": 46}, "interband_ε2": {"0.5 eV": 22, "0.75 eV": 26, "1 eV": 30, "1.25 eV": 22, "1.5 eV": 17, "2 eV": 16, "3 eV": 20, "5 eV": 15}, "colour_CIELAB": {"L*": 74, "a*": 0, "b*": -2, "C*": 2}, "sunlight_absorbed_by_an_opaque_piece_percent": 51, "daylight_through_a_10_nm_film_percent": 24, "width_of_hyperbolic_range_eV": 0.0, "absorption_of_a_small_sphere_in_water_um2_per_um3": {"400 to 700 nm": 7.5, "700 to 1350 nm": 3.4}, "mean_interband_ε2_from_800_to_2500_nm": 24}, "ground_state": {"method": "r²SCAN", "program": "dft", "energy_above_hull_meV_per_atom": 6, "magnetic_order": "none"}, "notes_on_the_results": {"notes": ["The free electrons' plasma energy is 2.10 eV (2.4 along a, 2.2 along b and 1.5 along c). The plasmon is given for light polarised along a, where the crystal conducts best. That polarisation's ε₁ first rises through zero at 0.35 eV, but with an ε₂ of 27 that is too damped to count as a plasmon. The lowest zero that is sharp, or has little loss, is the plasmon at 20.38 eV.", "Up to 8 eV, the mean ε₂ of the transitions between bands has local peaks of 30 at 1.0 eV and 23 at 3.6 eV. For light polarised along a, the ε₂ of the transitions between bands is already over 1 at 0.3 eV, the lowest energy that is looked at, so no onset is given. A clear window, in which it stays under 1 just above the plasmon, is looked for only where the plasmon lies under 5 eV.", "At 633 nm, depending on the polarisation, it reflects 49% along a, 49% along b and 43% along c, a contrast of 7 points by the unrounded values.", "The absorption of a small sphere of it in water has no strong, clear peak between 0.5 and 5 eV, but rises to 34 μm² per μm³ by 5 eV. The sphere's plasmon needs ε₁ near −3.5 and a small ε₂.", "From 4.09 eV to 5.42 eV, ε₁ is negative for one polarisation and positive for another. But to count as hyperbolic it has to be larger in size than ε₂ in both, and no such range is 0.05 eV wide. Within that stretch it comes nearest at 4.61 eV, where ε is −1.1 + 19i along a, −2.7 + 17i along b and 2.4 + 15i along c.", "The remaining notes are on the crystal's structure and ground state.", "The crystal lies 6 meV per atom above another structure of this formula, one from Alexandria in space group I4/mcm."]}, "run_times": {"this_property": ["r²SCAN single point with independent-particle optics (12 atoms, 320 k-points, 79 empty bands): 24 min on 4 vCPUs (AMD EPYC)."]}}